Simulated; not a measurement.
{"formula": "Ba2ThRuO6", "space_group": "C2/m", "property": "altermagnetism and spin splitting", "method": {"name": "r²SCAN", "program": "dft", "known_error": "Its classing of a given order agreed with a second analysis for all 137 antiferromagnets in our tests, so it is as sure as the calculated order and structure."}, "notes": ["The values leave out spin–orbit coupling.", "The remaining notes are on the crystal's structure and ground state.", "The magnetic orders were compared without spin–orbit coupling, which is strong on Ru, and can change which is lowest.", "r²SCAN can choose the wrong magnetic order, or give one to a crystal that really has none."], "caution": "The crystal's structure or ground state is in some doubt; see the notes after the results.", "structure": {"cell": {"a": 10.369, "b": 6.053, "c": 6.078, "beta": 125.44}, "sites": [["Ba", "4i", 0.2486, 0, 0.745], ["Th", "2a", 0, 0, 0], ["Ru", "2d", 0, 0.5, 0.5], ["O", "4i", 0.2706, 0, 0.2312], ["O", "8j", 0.0201, 0.2625, 0.2843]], "relaxed_in": "r²SCAN", "starting_structure": "a calculated one from the Alexandria database"}, "values": {"is_altermagnet": false, "largest_spin_moment_within_a_sphere_μB": 1.13}, "ground_state": {"method": "r²SCAN", "program": "dft", "energy_above_hull_meV_per_atom": 46, "magnetic_order": "antiferromagnetic"}, "notes_on_the_results": {"notes": ["In the calculated order, spins are opposed in all of the Ru–Ru pairs at 6.00 Å and in all at 6.04 Å. The real crystal's pattern can be another.", "It isn't an altermagnet, since a translation takes one spin's atoms to the other's, which makes the two spins' bands the same at every k-point. None of the orders that were searched is one.", "The remaining notes are on the crystal's structure and ground state.", "The crystal's relaxation began in space group Fm-3m with 10 atoms in the primitive cell, and didn't keep that symmetry.", "Against the structure on which the magnetic orders were first compared, the lowest one's relaxation strains the crystal by up to 1.3% and shifts atoms by up to 0.23 Å.", "Without a U, the gap in r²SCAN of a compound with moments on an open d shell can be several times too narrow."]}}